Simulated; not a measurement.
{"formula": "Ca4PdGe3", "space_group": "Pmm2", "property": "Bader charges", "method": {"name": "r²SCAN, with Bader's analysis of the density", "program": "our DFT code", "known_error": "In our tests on over 100 crystals, our DFT code's and VASP's mean charges of an element differed by 0.01 e in the median, and by about 0.3 e at most, in perchlorates, where our DFT code's match a calculation with all the electrons."}, "notes": ["Sites are numbered by element in the order of the structure's list, and are given only where an element's atoms differ by 0.05 e or more.", "A Bader charge is not an oxidation state: in a salt it's usually smaller, and in an alloy it also counts how the atoms share the space.", "Our own script averages the atoms' charges, and gives any maximum of the density on a bond between two like atoms of a non-metal or metalloid to those atoms.", "Electrons between the atoms, as in an electride, count as an atom's unless the density has a maximum there."], "values": {"mean_charges_e": {"Ca": 1.36, "Pd": -1.51, "Ge": -1.3}, "charges_of_unlike_sites_e": {"Ge1": -1.34, "Ge2": -1.25, "Ge3": -1.32}, "mean_basin_volumes_Å3": {"Ca": 15.4, "Pd": 34.5, "Ge": 34.2}}, "structure": {"cell": {"a": 4.091, "b": 4.528, "c": 10.722}, "sites": [["Ca", "1a", 0, 0, 0], ["Ca", "1b", 0, 0.5, 0.4945], ["Ca", "1c", 0.5, 0, 0.7176], ["Ca", "1d", 0.5, 0.5, 0.2208], ["Pd", "1a", 0, 0, 0.2938], ["Ge", "1b", 0, 0.5, 0.7812], ["Ge", "1c", 0.5, 0, 0.4236], ["Ge", "1d", 0.5, 0.5, 0.9311]], "relaxed_in": "r²SCAN", "starting_structure": "a calculated one from the Alexandria database"}, "ground_state": {"method": "r²SCAN", "program": "our DFT code", "energy_above_hull_meV_per_atom": 66, "magnetic_order": "none"}, "run_times": {"this_property": ["Our DFT code, r²SCAN single point with Bader charges (8 atoms, 432 k-points): 45 s on 4 vCPUs (AMD EPYC)."]}}